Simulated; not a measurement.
{"formula": "K2Sn3Cl8", "space_group": "C2/m", "property": "spin–orbit splittings at the band edges", "method": {"name": "r²SCAN with spin–orbit coupling", "program": "dft", "known_error": "In our tests on 11 semiconductors with no atom heavier than tellurium, r²SCAN's split-off energies were typically 5% under the measured ones (in Carrier and Wei, arXiv:cond-mat/0403409), while its gaps are usually too narrow, and its spin splittings have had only one test against measurement (Sakano et al., arXiv:1205.3005)."}, "notes": ["The bands, and so the gap, were made self-consistent with spin–orbit coupling, with no atom moved.", "The crystal has an inversion, which with time reversal keeps every level twofold, so no band's spins are split.", "Coordinates of k are in the reciprocal axes of the conventional cell.", "The remaining notes are on the crystal's structure and ground state.", "The gap of a halide in r²SCAN+rVV10 is typically 25 to 35% too narrow, by our tests."], "caution": "The crystal's structure or ground state is in some doubt; see the notes after the results.", "values": {"r²SCAN_gap_without_the_coupling_eV": 3.23, "r²SCAN_gap_with_the_coupling_eV": 3.18, "valence_top_at": "near k = (0.56, 0.52, −0.44)", "conduction_bottom_at": "zone-boundary point k = (1, 0, 0)", "valence_spin_splitting_meV": 0, "valence_spin_splitting_coefficient_α_eV_Å": 0, "conduction_spin_splitting_meV": 0, "conduction_spin_splitting_coefficient_α_eV_Å": 0}, "structure": {"cell": {"a": 15.206, "b": 7.679, "c": 7.366, "beta": 108.58}, "sites": [["K", "4i", 0.2653, 0, 0.8119], ["Sn", "2a", 0, 0, 0], ["Sn", "4h", 0, 0.2388, 0.5], ["Cl", "4i", 0.1354, 0, 0.3718], ["Cl", "4i", 0.3991, 0, 0.5668], ["Cl", "8j", 0.112, 0.2465, 0.8836]], "relaxed_in": "r²SCAN+rVV10", "starting_structure": "a calculated one from the Alexandria database"}, "ground_state": {"method": "r²SCAN+rVV10", "program": "dft", "energy_above_hull_meV_per_atom": 74, "magnetic_order": "none"}, "notes_on_the_results": {"notes": ["Without the coupling, neither edge is a threefold level that lies clear of the other bands, so no split-off energy is given.", "The remaining notes are on the crystal's structure and ground state.", "The crystal's relaxation moved far from the starting structure."]}, "run_times": {"this_property": ["r²SCAN single point, 2 runs (13 atoms): 11 s (24 k-points) and 26 s (100 k-points) on 4 vCPUs (Intel Xeon).", "r²SCAN single point with band energies, 2 runs (13 atoms, 24 k-points): 10 s (bands at 78 k-points) and 10 s (bands at 57 k-points) on 16 vCPUs (Intel Xeon).", "r²SCAN+SOC single point with band energies (13 atoms, 24 k-points, with a search for the band edges over many further k-points): 35 s on 16 vCPUs (Intel Xeon).", "Together these used 17 vCPU-minutes."]}}